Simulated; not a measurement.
{"formula": "Ca3GeO", "space_group": "Pm-3m", "property": "phonon-limited carrier mobility", "of": {"carriers": "electrons"}, "method": {"name": "An attempt at the Boltzmann equation with all phonons and electron–phonon matrix elements in PBEsol at the structure given", "program": "ABINIT 10.8.3"}, "notes": ["The remaining notes are on the crystal's structure and ground state.", "A measured crystal that otherwise matches it is reported with a distortion to a lower symmetry, which the calculated one lacks."], "caution": "Some of these results are doubtful; see the notes after them.", "structure": {"cell": {"a": 4.704}, "sites": [["Ca", "3c", 0, 0.5, 0.5], ["Ge", "1a", 0, 0, 0], ["O", "1b", 0.5, 0.5, 0.5]], "relaxed_in": "r²SCAN", "starting_structure": "a calculated one from the Materials Project"}, "values": {"drift_mobility_300K_cm2_per_V_s": null}, "ground_state": {"method": "r²SCAN", "program": "our DFT code", "energy_above_hull_meV_per_atom": 0, "magnetic_order": "none"}, "notes_on_the_results": {"notes": ["No value is given, since we calculate the scattering in PBEsol, in which this crystal's valence and conduction bands overlap or lie under 0.1 eV apart, or else meet once spin–orbit coupling is added.", "The remaining notes are on the crystal's structure and ground state.", "In r²SCAN, a gap as narrow as this crystal's is often half the real one, or less."], "on_the_method": {"known_error": "It leaves out defects, dopants, polarons and two-phonon scattering, and our tests, in which ten mobilities came out 0.7 to 3.2 times those measured, had no run that failed a check, as this one did."}}, "run_times": {"this_property": ["ABINIT, PBEsol search for band valleys with its ground state (5 atoms): 93 s on 32 vCPUs (AMD EPYC)."]}}